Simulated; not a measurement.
{"formula": "Ba2CaWO6", "space_group": "C2/m", "property": "electronic permittivity and Born charges", "method": {"name": "HSE06 perturbation theory, with the ions held, on the structure from r²SCAN", "program": "dft", "known_error": "In our tests of HSE06 on 19 crystals without moments, the electronic permittivity was typically 2% from the measured one, and at worst 35% too low."}, "notes": ["The indices and the reflectance, at normal incidence, hold well below the gap and above the vibrations, and the polarisability is by Clausius and Mossotti's relation. A single permittivity is a mean over directions, and the single index and the reflectance follow from the mean electronic permittivity. The principal indices are listed lowest first, and the birefringence is their spread.", "Tensors have x along a and y in the plane of a and b, and a Born tensor is that of the atom at its site's listed position, with a row for each direction of the field. An element's sites are numbered in the structure's order.", "The structure's stability wasn't tested in HSE06.", "The values leave out spin–orbit coupling.", "The remaining notes are on the crystal's structure and ground state.", "In a wide-gap oxide of Ti, V, Nb, Ta, Mo or W, the gap in r²SCAN is typically 0 to 15% below the measured edge of absorption, by our tests."], "structure": {"cell": {"a": 10.282, "b": 5.933, "c": 5.962, "beta": 125.35}, "sites": [["Ba", "4i", 0.2498, 0, 0.7487], ["Ca", "2a", 0, 0, 0], ["W", "2d", 0, 0.5, 0.5], ["O", "4i", 0.272, 0, 0.2342], ["O", "8j", 0.0195, 0.2708, 0.2922]], "relaxed_in": "r²SCAN", "starting_structure": "a calculated one from the Materials Project"}, "values": {"electronic_permittivity": 3.97, "refractive_index": 1.99, "principal_refractive_indices": [1.99, 1.991, 1.996], "birefringence": 0.006, "reflectance_below_the_gap": 0.11, "electronic_polarisability_Å3_per_formula_unit": 17.6, "electronic_permittivity_tensor": [[3.97, 0, -0.01], [0, 3.96, 0], [-0.01, 0, 3.98]], "born_charges_e": [{"site": "Ba", "mean": 2.75, "tensor": [[2.74, 0, 0.02], [0, 2.74, 0], [-0.09, 0, 2.77]]}, {"site": "Ca", "mean": 3.07, "tensor": [[3.06, 0, -0.14], [0, 3.05, 0], [0.12, 0, 3.09]]}, {"site": "W", "mean": 6.99, "tensor": [[7.03, 0, -0.13], [0, 6.97, 0], [0.15, 0, 6.97]]}, {"site": "O1", "mean": -2.6, "tensor": [[-3.07, 0, -1.1], [0, -1.81, 0], [-1.15, 0, -2.92]]}, {"site": "O2", "mean": -2.59, "tensor": [[-2.36, 0.77, 0.61], [0.77, -2.97, -0.82], [0.55, -0.82, -2.44]]}]}, "ground_state": {"method": "r²SCAN", "program": "dft", "energy_above_hull_meV_per_atom": 0, "magnetic_order": "none"}, "run_times": {"this_property": ["HSE06 single point (10 atoms, 16 k-points): 8 s on 16 vCPUs (AMD EPYC).", "HSE06 DFPT permittivity and Born charges with their ground state (10 atoms, 16 k-points, 32-point k-mesh for the field's response in a reduced basis, 192-point k-mesh for the sum of the electric susceptibility, 2×2×2 k-mesh for the exact exchange in that response): 18 min on 16 vCPUs (AMD EPYC).", "Together these used 5.0 vCPU-hours."]}}